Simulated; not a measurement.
{"formula": "Tl3PbCu2F9", "space_group": "C2", "property": "magnetic ground state among collinear orders", "method": {"name": "r²SCAN+U (U = 3 eV on Cu)", "program": "dft", "known_error": "It can choose the wrong order, or give one to a crystal that really has none, and on three antiferromagnets of divalent Cu in our tests, r²SCAN with a U made the strongest coupling 1.3 to 1.9 times the measured one. Its competing phases and elements may have used any of our builds. Put on one zero, their energies agreed within 0.13 meV per atom in nine of ten, but about one magnetic run in fifty ended in another state."}, "notes": ["The moments are spins alone, and a site's is that within a sphere whose radius is about 0.4 of its atom's shortest bond.", "A label such as F5 counts that element's sites, in the structure's order.", "The values with spin–orbit coupling rest on a further run, with no atom moved and the spins started along c. All the others leave it out.", "In our tests on five chlorides and bromides, the gap in r²SCAN with a U was up to 1.5 eV too narrow. We have tested no fluoride, whose gap may be several eV too narrow.", "Where Cu is beyond divalent, the gap and the moments can be false: r²SCAN with a U gave both to LaCuO₃, whose films are paramagnetic metals (Wang et al., arXiv:2504.07369, 2025).", "With a U, an order of the d orbitals can distort a crystal far more than it really does."], "caution": "Some of these results are doubtful; see the notes after them.", "values": {"magnetic_order": "antiferromagnetic", "kind_of_order_is_decided_in_this_method": true, "net_moment_μB_per_formula_unit": 0.0, "site_moments_μB": {"Cu": [0.79, -0.79], "F5": [0.05, -0.05], "F4": [0.05, -0.05], "F3": [0.05, -0.05]}, "with_spin_orbit": {"sizes_of_spin_moments_μB": {"Cu": 0.78}}, "without_it_on_the_same_k_points": {"sizes_of_spin_moments_μB": {"Cu": 0.79}}, "list_of_orders": [{"order": "the ground state's order (spins opposed in all of the Cu–Cu pairs at 4.02 Å, none at 4.38 Å and none at 6.37 Å)", "energy_meV_per_magnetic_atom": -12.7}, {"order": "spins opposed in all of the Cu–Cu pairs at 4.02 Å, none at 4.38 Å and all at 6.37 Å", "energy_meV_per_magnetic_atom": -12.3}, {"order": "spins opposed in all of the Cu–Cu pairs at 4.02 Å, all at 4.38 Å and all at 6.37 Å", "energy_meV_per_magnetic_atom": -11.8}, {"order": "spins opposed in all of the Cu–Cu pairs at 4.02 Å, all at 4.38 Å and none at 6.37 Å", "energy_meV_per_magnetic_atom": -10.8}, {"order": "parallel spins", "energy_meV_per_magnetic_atom": 0}]}, "structure": {"cell": {"a": 10.314, "b": 6.149, "c": 7.795, "beta": 93.24}, "sites": [["Tl", "2a", 0, 0, 0], ["Tl", "4c", 0.1656, 0.4738, 0.7083], ["Pb", "2b", 0, 0.9761, 0.5], ["Cu", "4c", 0.1607, 0.4916, 0.1551], ["F", "2a", 0, 0.4797, 0], ["F", "4c", 0.0772, 0.2545, 0.3356], ["F", "4c", 0.0884, 0.7293, 0.2685], ["F", "4c", 0.1807, 0.0297, 0.7044], ["F", "4c", 0.2375, 0.2763, 0.0202]], "relaxed_in": "r²SCAN+U (U = 3 eV on Cu)", "starting_structure": "a calculated one from the Alexandria database"}, "ground_state": {"method": "r²SCAN+U", "program": "dft", "energy_above_hull_meV_per_atom": 26}, "notes_on_the_results": {"notes": ["By their coarse meshes of k-points, the list's energies can be several meV off.", "The crystal's relaxation began in space group P-3m1 with 15 atoms in the primitive cell, and didn't keep that symmetry.", "Spins are opposed in all of the Cu–Cu pairs at 3.99 Å and in none at 4.38 Å. The spins form alternating (012) layers, 1.6 Å apart. The pairs that F bridges at over 140° are Cu–F–Cu at 3.99 Å (176°), all opposed.", "This is the lowest state found from ten collinear starts. The list's distances and energies, per Cu, are from rougher runs with fewer k-points, on the structure relaxed from parallel spins. With the two compared states relaxed and with the full k-points, this state lies 13.2 meV per Cu below parallel spins. The list leaves out further states, from −1.2 up.", "The electrons with a U may settle in several states, and this is the lowest that a search found in this cell. The orbitals with a U have less symmetry than the starting structure, and the atoms were free to follow. A run that starts from free atoms' orbitals, with high parallel spins, ends instead in another insulating state. That lies 38 meV per atom above the lowest state that a search of the orbitals finds, with both on a starting guess that a learned potential had relaxed and DFT hadn't."]}}